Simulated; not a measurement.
{"formula": "C16H14BrNO2", "space_group": "P2_1", "property": "effective masses", "method": {"name": "r²SCAN+rVV10 without spin–orbit coupling or phonons, as the bare bands' conductivity masses, averaged over each edge's carriers at 300 K", "program": "The DFT code and BoltzTraP2 26.3.1"}, "notes": ["A carrier's mass is the harmonic mean over directions.", "The distance to the next band is the least at one k-point, among the states within 0.1 eV of the edge.", "A density-of-states mass gives the effective density of states at 300 K, and can lie under the conductivity mass where a band isn't parabolic.", "Values are capped at 50 mₑ. A heavier mass is only rough, and the interpolation's noise can make it far too light.", "Coordinates of k are in the reciprocal axes of the conventional cell.", "The remaining notes are on the crystal's structure and ground state.", "In a crystal of molecules, the gap in r²SCAN+rVV10 was typically 35 to 45% narrower than by G₀W₀ in our tests."], "structure": {"cell": {"a": 5.828, "b": 7.818, "c": 15.198, "beta": 97.24}, "sites": [["C", "2a", -0.0018, 0, 0.2282], ["C", "2a", 0.0344, 0.2746, 0.4209], ["C", "2a", 0.0816, 0.6129, 0.3848], ["C", "2a", 0.0839, 0.799, 0.3635], ["C", "2a", 0.0856, 0.6757, 0.1368], ["C", "2a", 0.111, 0.1083, 0.1625], ["C", "2a", 0.1494, 0.8757, 0.6155], ["C", "2a", 0.1539, 0.5522, 0.0796], ["C", "2a", 0.1614, 0.8631, 0.2734], ["C", "2a", 0.2342, 0.7295, 0.2109], ["C", "2a", 0.2515, 0.3491, 0.4384], ["C", "2a", 0.2774, 0.5213, 0.4191], ["C", "2a", 0.3591, 0.9431, 0.3357], ["C", "2a", 0.3737, 0.482, 0.0971], ["C", "2a", 0.4521, 0.654, 0.2274], ["C", "2a", 0.477, 0.0298, 0.8287], ["H", "2a", -0.0151, 0.1957, 0.1273], ["H", "2a", 0.0068, 0.1414, 0.4359], ["H", "2a", 0.0602, 0.5817, 0.7208], ["H", "2a", 0.0376, 0.513, 0.022], ["H", "2a", 0.0853, 0.2308, 0.8784], ["H", "2a", 0.0774, 0.3584, 0.6228], ["H", "2a", 0.1581, 0.4368, 0.8036], ["H", "2a", 0.1836, 0.0297, 0.1134], ["H", "2a", 0.2521, 0.1847, 0.1964], ["H", "2a", 0.3206, 0.8208, 0.6318], ["H", "2a", 0.3068, 0.973, 0.8146], ["H", "2a", 0.3995, 0.2748, 0.4667], ["H", "2a", 0.4453, 0.5823, 0.4309], ["H", "2a", 0.4274, 0.1888, 0.7152], ["O", "2a", 0.2827, 0.8891, 0.4122], ["O", "2a", 0.4722, 0.5277, 0.6695], ["N", "2a", 0.1281, 0.0419, 0.6319], ["Br", "2a", 0.4766, 0.3203, 0.0174]], "relaxed_in": "r²SCAN+rVV10", "starting_structure": "a measured one from the Crystallography Open Database"}, "values": {"electron_mass_mₑ": 5.0, "electron_masses_by_direction_mₑ": {"along b": 2.0, "along a": 12, "normal to the ab plane": "over 50"}, "electron_density_of_states_mass_mₑ": 4.7, "effective_density_of_conduction_states_at_300_K_per_cm3": 2.6e+20, "conduction_bottom_at": "zone-boundary point k = (0, 0, 0.5)", "distance_to_the_next_conduction_band_eV": 0.26, "hole_mass_mₑ": 42, "hole_masses_by_direction_mₑ": {"along b": 27, "at 2° from a": 32, "at 2° from the normal to the ab plane": "over 50"}, "hole_density_of_states_mass_mₑ": 16, "effective_density_of_valence_states_at_300_K_per_cm3": 1.7e+21, "valence_top_at": "zone-boundary point k = (0.5, 0.5, 0)", "distance_to_the_next_valence_band_eV": 0.0}, "ground_state": {"method": "r²SCAN+rVV10", "program": "dft", "energy_above_hull_meV_per_atom": 251, "magnetic_order": "none"}, "notes_on_the_results": {"notes": ["Electrons, whose edge lies at the zone-boundary point k = (0, 0, 0.5): 1.96 mₑ along b, 12.1 along a and 190 normal to the ab plane, with a harmonic mean of 5.02. Their density-of-states mass, with all bands and valleys, is 4.75 mₑ. At the edge's own wavevector, the next band lies 0.43 eV higher. Among the states within 0.1 eV of the edge, that vertical distance falls to about 0.26 eV.", "Holes, whose edge lies at the zone-boundary point k = (0.5, 0.5, 0): 26.6 mₑ along b, 31.7 at 2° from a and 410 at 2° from the normal to the ab plane, with a harmonic mean of 42.0. Their density-of-states mass, with all bands and valleys, is 16.3 mₑ. Two bands meet at the edge, to within 5 meV.", "The remaining notes are on the crystal's structure and ground state.", "Its volume ends 7% smaller than in the measured structure from which it began. The calculation leaves out thermal and zero-point expansion."], "on_the_method": {"known_error": "We have no test on crystals of molecules or on bands as narrow as its electrons' and holes', whose masses depend strongly on the functional, and whose real carriers often hop as small polarons."}}, "run_times": {"this_property": ["r²SCAN+rVV10 single point with band energies, 5 runs (68 atoms, 16 k-points): from 16 s (bands at 30 k-points) to 5.3 min (bands at 320 k-points) on 16 vCPUs, summing to 9.1 min.", "BoltzTraP2, band interpolation and Boltzmann transport (68 atoms, 10 bands, 264 irreducible k-points): 4 s on 4 vCPUs (AMD EPYC).", "Together these used 2.4 vCPU-hours."]}}